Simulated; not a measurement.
{"formula": "La2Sc2Sn2O", "space_group": "I4/mmm", "property": "magnetic ground state among collinear orders", "method": {"name": "r²SCAN", "program": "dft", "known_error": "On metals with no moment on V to Ni or in an f shell in our tests, it told rightly whether a magnet has a net moment or is an antiferromagnet in 4 of 7, gave moments to 7 of 18 that have no magnetic order, and made weak magnets' moments several times too large. Its competing phases and elements may have used any of our builds. Put on one zero, their energies agreed within 0.13 meV per atom in nine of ten, but about one magnetic run in fifty ended in another state."}, "notes": ["The moments are spins alone, and a site's is that within a sphere whose radius is about 0.4 of its atom's shortest bond.", "The values with spin–orbit coupling rest on a further run, with no atom moved and the spins started along c. All the others leave it out.", "The polarisation is averaged over about 0.1 eV.", "r²SCAN can give a metal moments that are too large, or that the real one lacks, and can choose the wrong order."], "caution": "Some of these results are doubtful; see the notes after them.", "values": {"magnetic_order": "ferromagnetic", "kind_of_order_is_decided_in_this_method": false, "net_moment_μB_per_formula_unit": 1.84, "magnetisation_T": 0.12, "site_moments_μB": {"La": 0.19, "Sc": 0.14, "Sn": -0.04}, "spin_polarisation_at_fermi_level_percent": 34, "with_spin_orbit": {"sizes_of_spin_moments_μB": {"La": 0.18}, "net_spin_moment_μB_per_formula_unit": 1.77}, "without_it_on_the_same_k_points": {"sizes_of_spin_moments_μB": {"La": 0.18}, "net_spin_moment_μB_per_formula_unit": 1.78}, "list_of_orders": [{"order": "parallel spins", "energy_meV_per_magnetic_atom": 0}, {"order": "parallel spins on La with the smaller La opposed (0.2 μB on only half of the La)", "energy_meV_per_magnetic_atom": 8.6}, {"order": "parallel spins (0.2 μB on only half of the La)", "energy_meV_per_magnetic_atom": 16.6}, {"order": "weak moments (0.1 μB on La)", "energy_meV_per_magnetic_atom": 25}]}, "structure": {"cell": {"a": 4.473, "c": 17.102}, "sites": [["La", "4e", 0, 0, 0.1729], ["Sc", "4c", 0, 0.5, 0], ["Sn", "4e", 0, 0, 0.3767], ["O", "2a", 0, 0, 0]], "relaxed_in": "r²SCAN", "starting_structure": "a calculated one from the Alexandria database"}, "ground_state": {"method": "r²SCAN", "program": "dft", "energy_above_hull_meV_per_atom": 0}, "notes_on_the_results": {"notes": ["A rougher run with slight opposed spins ended close enough in energy to parallel spins that those may not be the lowest, so the kind of order isn't decided.", "By their coarse meshes of k-points, the list's energies can be several meV off.", "The pairs that O bridges at over 140° are Sc–O–Sc at 4.47 Å (180°); and La–O–La at 5.92 Å (180°).", "This is the lowest state found from ten collinear starts. The list's distances and energies, per La or Sc atom, are from rougher runs with fewer k-points, on the structure relaxed from parallel spins. With the two compared states relaxed and with the full k-points, the best other state, which has no moments, lies 43 meV per La or Sc atom higher. The list leaves out the state without moments, which lies at +53. One rougher run, whose opposed spins are slight within the atomic spheres, ended 19.4 meV per La or Sc atom above parallel spins, and isn't counted among the other states. So parallel spins may lead by less or not at all."]}}